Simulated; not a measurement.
{"formula": "FrZn4P3", "space_group": "P4/mmm", "property": "electric field gradients and quadrupole couplings", "method": {"name": "r²SCAN", "program": "dft", "known_error": "In our tests on 74 crystals, 83 quadrupole couplings of various elements lay typically 10% from the measured ones, and within 25% four times in five, though small ones can be far off."}, "notes": ["The gradients are for atoms at rest. Vzz is the tensor's principal value of largest size. A coupling is the size of eQVzz/h, for the isotope's tabulated quadrupole moment Q (Stone, IAEA, INDC(NDS)-0833, 2021). A site's number counts its element's sites in the structure's order.", "We haven't compared a gradient at Fr with measurement, so the known error doesn't cover it.", "The values leave out spin–orbit coupling.", "The remaining notes are on the crystal's structure and ground state.", "Rough estimates, from structures that learned potentials relaxed, put some other structures of this formula higher, and DFT didn't calculate them.", "Nearly all the compounds of Fr from which the hull is built are copies of like elements' compounds, so a missing competing phase is likelier than usual."], "caution": "The crystal's structure or ground state is in some doubt; see the notes after the results.", "values": {"sites": {"Fr": {"Vzz_1e21_V_per_m2": -13.3, "asymmetry": 0.0}, "Zn": {"Vzz_1e21_V_per_m2": -5.71, "asymmetry": 0.49, "Vzz_axis": "at right angles to c", "isotope": "67Zn", "quadrupole_coupling_size_MHz": 16.9, "highest_NQR_line_MHz": 4.85}, "P1": {"Vzz_1e21_V_per_m2": -0.21, "asymmetry": 0.0}, "P2": {"Vzz_1e21_V_per_m2": -1.66, "asymmetry": 0.0}}}, "structure": {"cell": {"a": 4.069, "c": 10.559}, "sites": [["Fr", "1a", 0, 0, 0], ["Zn", "4i", 0, 0.5, 0.3514], ["P", "1b", 0, 0, 0.5], ["P", "2h", 0.5, 0.5, 0.2316]], "relaxed_in": "r²SCAN", "starting_structure": "a guess, made by putting other elements into another crystal's structure, with its cell estimated from like compounds, by learned potentials and a fit to DFT's volumes"}, "ground_state": {"method": "r²SCAN", "program": "dft", "energy_above_hull_meV_per_atom": 0, "magnetic_order": "none"}, "notes_on_the_results": {"notes": ["The remaining notes are on the crystal's structure and ground state.", "In r²SCAN, a gap as narrow as this crystal's is often half the real one, or less."]}, "run_times": {"this_property": ["r²SCAN single point with electric field gradients (8 atoms, 256 k-points): 7 s on 4 vCPUs (AMD EPYC)."]}}